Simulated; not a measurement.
{"formula": "Na3Cd2RuO6", "space_group": "C2/m", "property": "refractive index and optical absorption", "method": {"name": "r²SCAN by independent particles, moved to HSE06's gap, without excitons, local fields, phonons or spin–orbit coupling", "program": "dft", "known_error": "We have no test on magnets, and in our tests on 54 other crystals with direct gaps over 1.2 eV, it missed the refractive index measured below the gap by 3% on average."}, "notes": ["In a magnet one shift for all transitions is crude, and those within an ion's own shell, which colour many such crystals, are missing. Its magnetic order, with its orbitals, has less symmetry than the given structure, and so adds to any difference between polarisations. Domains, or warmth, would average that part out.", "The onsets share the error of HSE06's gap. In our one test on a magnet of a 4d or 5d metal HSE06's gap was about 2 eV wider than the measured one, and in 44 magnetic insulators of 3d metals it missed by 0.7 eV on average.", "The remaining notes are on the crystal's structure and ground state.", "r²SCAN can choose the wrong magnetic order, or give one to a crystal that really has none."], "caution": "The crystal's structure or ground state is in some doubt; see the notes after the results.", "values": {"refractive_index_at_long_wavelengths": 2.21, "electronic_permittivity": 4.89, "refractive_index_at_589_nm": 2.43, "refractive_index_at_589_nm_by_polarisation": {"perpendicular to the ab plane": 2.17, "at 17° from b": 2.5, "at 17° from a": 2.61}, "birefringence_at_long_wavelengths": 0.267, "birefringence_at_589_nm": 0.444, "abbe_number": null, "onset_of_direct_absorption_at_1_per_μm_eV": 2.53, "onset_above_band_gap_eV": 0.0, "onset_of_direct_absorption_at_10_per_μm_eV": 2.72, "direct_absorption_at_589_nm_per_μm": 0, "efficiency_of_an_ideal_solar_cell_0.5_μm_thick_by_direct_absorption_percent": 11.8}, "structure": {"cell": {"a": 5.658, "b": 9.763, "c": 5.675, "beta": 109.98}, "sites": [["Na", "2a", 0, 0, 0], ["Na", "4g", 0, 0.3337, 0], ["Cd", "4h", 0, 0.1671, 0.5], ["Ru", "2d", 0, 0.5, 0.5], ["O", "4i", 0.2821, 0, 0.707], ["O", "8j", 0.2162, 0.3552, 0.7158]], "relaxed_in": "r²SCAN", "starting_structure": "a calculated one, made by putting other elements into a structure from the Materials Project or the Crystallography Open Database and relaxing it with the learned potential PET-OMat"}, "ground_state": {"method": "r²SCAN", "program": "dft", "energy_above_hull_meV_per_atom": 12, "magnetic_order": "antiferromagnetic"}, "notes_on_the_results": {"notes": ["Every transition is moved up by 1.15 eV, which makes the least direct gap 2.53 eV, as in HSE06. That is also its band gap, to within 0.02 eV.", "The transition across r²SCAN's least direct gap is forbidden or nearly so: its Kane energy 2|p|²/m is under 0.01 eV. No transition at that point up to 3.0 eV higher has a mean Kane energy of 1 eV.", "The polarisations' onsets lie close together: their spread, from where one reaches 1 per μm to where all do, is 0.04 eV.", "Up to 10 eV, the mean ε₂, smoothed by 0.1 eV, has peaks of 4.6 at 3.0 eV, 3.1 at 3.9 eV, 7.4 at 7.0 eV and 2.2 at 9.6 eV.", "The mean index rises by 0.4468 from 656 to 486 nm, for an Abbe number of 3.2, which doesn't count, since the crystal absorbs at or near those wavelengths.", "Sunlight (AM1.5G) offers 5.9 mA/cm² above the band gap of 2.52 eV, of which a film 500 nm thick on a mirror, with no reflection at its front, absorbs 5.8. With only the radiative loss of a perfect absorber with that gap, a film's efficiency would be 11.8%.", "The remaining notes are on the crystal's structure and ground state.", "A non-collinear magnetic order, of which none was calculated, is likely to be lower.", "Without a U, the gap in r²SCAN of a compound with moments on an open d shell can be several times too narrow.", "The ground state leaves out spin–orbit coupling, which is strong on Ru, and can change or remove the moments, and with them the order and any gap."]}, "run_times": {"this_property": ["HSE06 single point with band energies (24 atoms, 32 k-points, bands at 7 k-points, spin-polarised): 1.9 min on 16 vCPUs (Intel Xeon).", "r²SCAN single point with independent-particle optics (24 atoms, 144 k-points, 196 bands, k·p interpolation between the k-points, spin-polarised): 6.6 min on 16 vCPUs (Intel Xeon).", "r²SCAN single point with independent-particle optics (24 atoms, 144 k-points, 1 k-point for the optics, 41 empty bands, spin-polarised): 1.8 min on 16 vCPUs (Intel Xeon).", "Together these used 2.7 vCPU-hours."]}}